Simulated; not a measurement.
{"formula": "Ba6Ag5Ge", "space_group": "Immm", "property": "Bader charges", "method": {"name": "r²SCAN, with Bader's analysis of the density", "program": "our DFT code", "known_error": "In our tests on over 100 crystals, our DFT code's and VASP's mean charges of an element differed by 0.01 e in the median, and by about 0.3 e at most, in perchlorates, where our DFT code's match a calculation with all the electrons."}, "notes": ["A Bader charge is not an oxidation state: in a salt it's usually smaller, and in an alloy it also counts how the atoms share the space.", "Our own script averages the atoms' charges, and gives any maximum of the density on a bond between two like atoms of a non-metal or metalloid to those atoms.", "Electrons between the atoms, as in an electride, count as an atom's unless the density has a maximum there."], "structure": {"cell": {"a": 5.736, "b": 8.209, "c": 17.246}, "sites": [["Ba", "4g", 0, 0.2604, 0], ["Ba", "8l", 0, 0.2447, 0.3384], ["Ag", "2b", 0, 0.5, 0.5], ["Ag", "4i", 0, 0, 0.1669], ["Ag", "4j", 0.5, 0, 0.3264], ["Ge", "2c", 0.5, 0.5, 0]], "relaxed_in": "r²SCAN", "starting_structure": "a calculated one from the Alexandria database"}, "values": {"mean_charges_e": {"Ba": 1.15, "Ag": -1.04, "Ge": -1.72}, "mean_basin_volumes_Å3": {"Ba": 29.8, "Ag": 37.2, "Ge": 40.7}}, "ground_state": {"method": "r²SCAN", "program": "our DFT code", "energy_above_hull_meV_per_atom": 59, "magnetic_order": "none"}, "run_times": {"this_property": ["Our DFT code, r²SCAN single point with Bader charges (12 atoms, 240 k-points): 15 s on 16 vCPUs (AMD EPYC)."]}}